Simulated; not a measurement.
{"material": "amorphous Ta₇₆Al₂₄ oxide", "family": "optical oxide films and glasses", "design": {"base": "Ta", "second": "Al", "second_percent": 24, "third": null, "third_percent": 0, "fourth": null, "fourth_percent": 0}, "nominal_atomic_percent": {"Al": 7.36, "O": 69.33, "Ta": 23.31}, "method": "One cell of this glass, which learned potentials quenched from the melt and DFT then relaxed. One cell's values scatter about the glass's. Springs kept the hot anions from pairing. So fast a quench leaves more disorder than a real glass has, and the composition may really crystallise or unmix. VASP then calculated the cells in r²SCAN+rVV10 at one k-point, without spin. A cell counts as relaxed if no force is over 0.15 eV/Å. A learned potential proposes how the ions follow a strain or a field, and directions in which it slides are pinned. That can leave one cell's modulus a fifth too high. The moduli are Voigt's averages, an upper bound. Neighbours are counted within 1.32 times the cation's usual distance to its three nearest anions, and their means are over the cations. The mean bond length averages each kind of bond's median. The formation energy is from the elements' crystals and molecules, whose runs had their own cutoff and k-meshes, with no correction. The electrons' responses are plain r²SCAN's. The spectrum is of independent electrons on a finer mesh, with the empty bands raised by HSE06's shift. Tauc's line is fitted where α is 30,000 to 200,000 per cm, and no gap is given where it ends well below the cells' lowest transitions. The index is at 633 nm, from ε∞ in a finite field, with that spectrum's dispersion.", "check_against_measurements": {"summary": "Against measurements on dense films and bulk glasses of oxides and oxynitrides, this method's mean error, and its root-mean-square error in a change, were: density 1% low and 5% (45 cases); Young's modulus 18% low and 21% (29 cases); index 1% high and 3% (34 cases); dielectric constant κ 3% low and 37% (76 cases); Tauc gap 13% low and 23% (31 cases, and 1 with no value). Over amorphous materials of all sorts, they were 1% high and 2% for 50 bond lengths, and 1% high and 13% for 53 coordination numbers. No formation energy or thermal conductivity was compared.", "properties": {"density": {"bar": "met", "least_change_taken_as_resolved": "12%"}, "Young's modulus": {"bar": "missed, with an error in a change of 21% (23% among films), against a bar of 11% and 64% for predicting no change", "least_change_taken_as_resolved": "26%"}, "refractive index": {"bar": "missed, with an error in a change of 4.1% among films, against a bar of 3.5% and 19% for predicting no change", "least_change_taken_as_resolved": "7%"}, "dielectric constant κ": {"bar": "missed, with an error in a change of 37% (45% among films), against a bar of 15% and 90% for predicting no change", "least_change_taken_as_resolved": "57%"}, "Tauc gap": {"bar": "missed, with an error in a change of 23%, against a bar of 9% and 39% for predicting no change", "least_change_taken_as_resolved": "26%"}, "mean bond length": {"bar": "missed, with an error in a change of 2.7% among films, against a bar of 2% and 22% for predicting no change", "least_change_taken_as_resolved": "4%"}, "mean coordination number": {"bar": "missed, with an error in a change of 13% (15% among films), against a bar of 10% and 69% for predicting no change", "least_change_taken_as_resolved": "17%"}}}, "atoms_in_the_cell": {"Al": 7, "O": 68, "Ta": 23}, "density_g_per_cm3": 7.133, "youngs_modulus_gpa": 91.304, "mean_coordination": 5.433, "mean_bond_length_angstrom": 1.928, "formation_energy_ev_per_atom": -3.063, "static_dielectric_constant": 17.108, "refractive_index": 2.056, "tauc_gap_ev": 4.762, "bulk_modulus_gpa": 81.814, "shear_modulus_gpa": 34.743, "electronic_dielectric_constant": 4.068, "hse06_gap_between_levels_at_gamma_ev": 4.659, "failures": [], "structure_from_the_learned_potential": {"cubic_cell_side_angstrom": 10.892, "positions_angstrom": {"Al": [[2.255, 8.536, 2.789], [5.124, 7.549, 2.459], [7.852, 2.678, 1.179], [4.097, 7.137, 5.268], [3.678, 5.247, 10.316], [6.254, 9.501, 5.578], [7.361, 5.347, 3.115]], "O": [[10.046, 2.478, 3.791], [3.572, 3.746, 9.427], [2.586, 6.055, 5.019], [6.371, 7.431, 9.158], [3.171, 2.057, 5.08], [8.081, 4.427, 4.382], [3.902, 6.475, 9.072], [3.123, 4.503, 2.768], [5.149, 5.023, 0.372], [8.168, 3.902, 10.513], [4.358, 1.356, 8.733], [5.575, 8.049, 5.081], [3.676, 7.712, 3.417], [1.796, 8.328, 1.09], [4.724, 5.669, 6.26], [1.697, 1.716, 2.356], [5.581, 9.839, 9.408], [4.951, 0.703, 3.497], [7.306, 6.661, 0.645], [2.255, 5.697, 0.249], [0.987, 3.64, 5.027], [0.979, 8.538, 4.049], [2.97, 8.924, 9.198], [10.603, 2.493, 6.841], [9.494, 5.101, 6.586], [9.291, 7.835, 7.493], [1.196, 0.571, 5.524], [9.602, 8.439, 4.853], [2.873, 0.711, 0.016], [10.526, 5.223, 0.569], [0.826, 9.243, 6.922], [7.416, 1.573, 2.529], [0.512, 7.335, 9.528], [9.669, 2.652, 1.269], [5.682, 5.941, 2.968], [8.264, 10.13, 1.557], [5.387, 2.905, 6.625], [5.263, 0.14, 6.185], [6.919, 9.429, 7.241], [10.566, 4.485, 8.884], [2.773, 3.637, 7.061], [6.538, 8.62, 2.374], [10.536, 5.528, 4.303], [10.515, 10.752, 3.499], [7.202, 1.312, 8.129], [7.631, 1.272, 0.023], [6.031, 4.689, 8.699], [8.477, 8.827, 10.465], [1.186, 2.867, 10.545], [1.738, 1.414, 8.126], [7.138, 10.363, 4.359], [9.713, 1.734, 9.366], [9.551, 10.868, 6.298], [5.202, 10.68, 1.266], [4.617, 7.792, 0.698], [2.753, 10.211, 2.683], [4.408, 2.5, 1.459], [8.306, 2.489, 6.189], [10.528, 0.302, 0.714], [3.274, 8.035, 6.596], [1.017, 6.445, 7.224], [1.112, 6.447, 2.628], [10.106, 7.89, 1.665], [8.429, 6.768, 2.998], [8.542, 6.262, 9.188], [8.86, 10.355, 8.73], [5.383, 3.346, 3.901], [6.995, 4.07, 1.902]], "Ta": [[1.579, 2.273, 6.327], [7.965, 8.499, 8.559], [4.534, 4.343, 7.461], [10.888, 9.975, 5.247], [10.347, 3.619, 10.532], [8.961, 0.058, 10.622], [3.608, 0.655, 1.793], [2.668, 2.03, 9.593], [8.165, 8.112, 1.436], [7.102, 5.398, 10.057], [10.196, 6.089, 7.934], [1.918, 8.061, 7.798], [0.855, 6.875, 0.451], [4.924, 4.13, 2.167], [9.511, 3.641, 5.215], [5.692, 0.294, 8.079], [6.669, 10.801, 2.613], [9.096, 1.333, 7.532], [10.317, 7.259, 3.589], [4.941, 1.91, 5.0], [1.686, 5.065, 3.883], [10.814, 1.353, 2.412], [4.614, 8.151, 9.8]]}}, "structure_relaxed_by_dft": {"cubic_cell_side_angstrom": 10.818, "positions_angstrom": {"Al": [[2.194, 8.371, 2.734], [5.157, 7.59, 2.778], [7.796, 2.659, 1.114], [4.011, 7.065, 5.227], [3.605, 5.242, 10.208], [6.178, 9.421, 5.489], [7.331, 5.316, 3.05]], "O": [[9.985, 2.422, 3.73], [3.565, 3.742, 9.32], [2.532, 5.934, 5.073], [6.254, 7.315, 9.218], [3.203, 2.035, 5.083], [8.019, 4.369, 4.302], [3.728, 6.561, 9.047], [3.102, 4.494, 2.718], [5.102, 5.064, 0.314], [8.148, 3.86, 10.366], [4.33, 1.284, 8.677], [5.495, 8.017, 4.763], [3.548, 7.541, 3.443], [1.791, 8.258, 1.011], [4.748, 5.693, 6.214], [1.734, 1.682, 2.377], [5.689, 9.742, 9.445], [4.868, 0.683, 3.445], [7.331, 6.613, 0.679], [2.183, 5.59, 0.253], [0.957, 3.587, 4.985], [0.979, 8.469, 4.062], [3.002, 9.015, 9.175], [10.513, 2.461, 6.787], [9.475, 5.071, 6.508], [9.233, 7.832, 7.434], [1.218, 0.552, 5.48], [9.521, 8.367, 4.872], [2.812, 0.65, 0.024], [10.397, 5.184, 0.656], [0.87, 9.177, 6.921], [7.341, 1.637, 2.503], [0.478, 7.313, 9.461], [9.597, 2.578, 1.233], [5.661, 5.897, 2.965], [8.258, 10.116, 1.547], [5.381, 2.9, 6.567], [5.202, 0.096, 6.128], [6.748, 9.222, 7.166], [10.499, 4.512, 8.846], [2.752, 3.652, 6.976], [6.528, 8.633, 2.371], [10.455, 5.43, 4.205], [10.47, 10.625, 3.467], [7.11, 1.307, 8.047], [7.539, 1.25, 10.806], [5.976, 4.662, 8.638], [8.449, 8.774, 10.401], [1.202, 2.866, 10.498], [1.72, 1.412, 8.093], [7.066, 10.361, 4.332], [9.655, 1.704, 9.293], [9.48, 10.774, 6.232], [5.178, 10.656, 1.211], [4.605, 7.803, 0.865], [2.755, 10.036, 2.632], [4.344, 2.512, 1.352], [8.212, 2.438, 6.1], [10.524, 0.258, 0.666], [3.339, 8.043, 6.558], [1.068, 6.432, 7.203], [1.142, 6.474, 2.638], [10.069, 7.865, 1.683], [8.361, 6.763, 3.021], [8.426, 6.29, 9.093], [8.725, 10.271, 8.635], [5.361, 3.301, 3.809], [6.965, 4.1, 1.773]], "Ta": [[1.574, 2.249, 6.291], [7.858, 8.364, 8.538], [4.514, 4.326, 7.385], [0.034, 9.861, 5.245], [10.28, 3.602, 10.464], [8.918, 0.07, 10.515], [3.54, 0.641, 1.811], [2.675, 2.001, 9.555], [8.133, 8.102, 1.451], [7.002, 5.349, 10.046], [10.142, 6.102, 7.856], [2.01, 8.026, 7.814], [0.806, 6.807, 0.441], [4.88, 4.116, 2.116], [9.448, 3.587, 5.153], [5.665, 0.209, 8.036], [6.615, 10.777, 2.555], [9.009, 1.298, 7.462], [10.238, 7.202, 3.59], [4.974, 1.873, 4.967], [1.668, 5.009, 3.853], [10.759, 1.282, 2.371], [4.576, 8.161, 9.899]]}}, "run_times": ["melt and quench on the learned potential PET-MAD-S 1.6 (with VASP's single points, to correct its pressure), 6 runs (98 to 104 atoms): 5,158 to 8,395 s each on 4 vCPUs (AMD EPYC, Intel Xeon).", "r²SCAN+rVV10 relaxation in VASP, 6 runs (98 to 104 atoms): 467 to 1,814 s each on 16 vCPUs (AMD EPYC, Intel Xeon).", "r²SCAN response to a field in VASP, 4 runs (98 to 104 atoms): 1,329 to 3,364 s each on 16 vCPUs (AMD EPYC, Intel Xeon).", "r²SCAN+rVV10 force constants in VASP, 4 runs (98 to 104 atoms): 496 to 517 s each on 16 vCPUs (AMD EPYC, Intel Xeon).", "r²SCAN+rVV10 elastic constants in VASP, 6 runs (98 to 104 atoms): 784 to 1,421 s each on 16 vCPUs (AMD EPYC, Intel Xeon).", "HSE06 levels in VASP, 4 runs (98 to 104 atoms): 141 to 298 s each on 16 vCPUs (AMD EPYC, Intel Xeon).", "r²SCAN optical spectrum in VASP, 4 runs (98 to 104 atoms): 467 to 508 s each on 16 vCPUs (AMD EPYC, Intel Xeon).", "r²SCAN response to a field in VASP (again, by damped steps, as the Born charges had missed their sum rule) (104 atoms): 1,782 s on 16 vCPUs (Intel Xeon)."]}